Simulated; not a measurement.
{"formula": "Sr2Pd3AgIn4", "space_group": "P-4m2", "property": "Bader charges", "method": {"name": "r²SCAN, with Bader's analysis of the density", "program": "our DFT code", "known_error": "In our tests on over 100 crystals, our DFT code's and VASP's mean charges of an element differed by 0.01 e in the median, and by about 0.3 e at most, in perchlorates, where our DFT code's match a calculation with all the electrons."}, "notes": ["Sites are numbered by element in the order of the structure's list, and are given only where an element's atoms differ by 0.05 e or more.", "A Bader charge is not an oxidation state: in a salt it's usually smaller, and in an alloy it also counts how the atoms share the space.", "Our own script averages the atoms' charges, and gives any maximum of the density on a bond between two like atoms of a non-metal or metalloid to those atoms.", "Electrons between the atoms, as in an electride, count as an atom's unless the density has a maximum there."], "structure": {"cell": {"a": 4.82, "c": 10.315}, "sites": [["Sr", "2g", 0, 0.5, 0.2408], ["Pd", "1a", 0, 0, 0], ["Pd", "2g", 0, 0.5, 0.6207], ["Ag", "1b", 0.5, 0.5, 0], ["In", "1c", 0.5, 0.5, 0.5], ["In", "1d", 0, 0, 0.5], ["In", "2g", 0, 0.5, 0.8761]], "relaxed_in": "r²SCAN", "starting_structure": "a calculated one from the Alexandria database"}, "values": {"mean_charges_e": {"Sr": 1.43, "Pd": -1.0, "Ag": -0.59, "In": 0.18}, "charges_of_unlike_sites_e": {"Pd1": -0.89, "Pd2": -1.05, "In1": 0.21, "In2": 0.21, "In3": 0.15}, "mean_basin_volumes_Å3": {"Sr": 20.3, "Pd": 26.5, "Ag": 24.3, "In": 23.8}}, "ground_state": {"method": "r²SCAN", "program": "our DFT code", "energy_above_hull_meV_per_atom": 38, "magnetic_order": "none"}, "run_times": {"this_property": ["Our DFT code, r²SCAN single point with Bader charges (10 atoms, 384 k-points): 42 s on 4 vCPUs (AMD EPYC)."]}}